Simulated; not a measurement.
{"formula": "Sc8Fe2Au", "space_group": "C2/m", "property": "altermagnetism and spin splitting", "method": {"name": "r²SCAN", "program": "dft", "known_error": "Its classing of a given order agreed with a second analysis for all 137 antiferromagnets in our tests, so it is as sure as the calculated order and structure."}, "notes": ["In the calculated order, spins are opposed in all of the Fe–Fe pairs at 4.31 Å and in none at 4.48 Å. The real crystal's pattern can be another.", "The values leave out spin–orbit coupling.", "The remaining notes are on the crystal's structure and ground state.", "r²SCAN puts the magnetic metals Cr, Fe and Co too low in energy beside many of their compounds, so one that has been made can seem unstable, most of all where that element is among its competing phases.", "r²SCAN can give a metal moments that are too large, or that the real one lacks, and can choose the wrong order."], "structure": {"cell": {"a": 8.017, "b": 12.107, "c": 4.955, "beta": 105.76}, "sites": [["Sc", "4g", 0, 0.234, 0], ["Sc", "4i", 0.3725, 0, 0.1918], ["Sc", "8j", 0.1974, 0.1321, 0.5888], ["Fe", "4h", 0, 0.3151, 0.5], ["Au", "2a", 0, 0, 0]], "relaxed_in": "r²SCAN", "starting_structure": "a calculated one from the Alexandria database"}, "values": {"is_altermagnet": false, "largest_spin_moment_within_a_sphere_μB": 1.94}, "ground_state": {"method": "r²SCAN", "program": "dft", "energy_above_hull_meV_per_atom": 162, "magnetic_order": "antiferromagnetic"}, "notes_on_the_results": {"notes": ["It isn't an altermagnet, since a translation takes one spin's atoms to the other's, which makes the two spins' bands the same at every k-point. None of the orders that were searched is one."]}}